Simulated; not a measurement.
{"formula": "CaMnOSe", "space_group": "Pca2_1", "property": "electric field gradients and quadrupole couplings", "method": {"name": "r²SCAN", "program": "dft", "known_error": "In our tests on 74 crystals, none a known magnet or with a U, 83 quadrupole couplings lay typically 10% from the measured ones, but small ones can be far off, and in four salts with nearly degenerate d orbitals Fe's Mössbauer splittings were mostly 1.6 to 3 times too large."}, "notes": ["The gradients are for atoms at rest. Vzz is the tensor's principal value of largest size. A coupling is the size of eQVzz/h, for the isotope's tabulated quadrupole moment Q (Stone, IAEA, INDC(NDS)-0833, 2021).", "The gradients are those of the magnetic state, whose order, uneven filling of the orbitals or slight distortion can give a site a gradient or an asymmetry that the structure's symmetry forbids. Where it makes a site's atoms differ, the largest is given. An NQR line leaves out the hyperfine field of that order, which would split it.", "The remaining notes are on the crystal's structure and ground state.", "r²SCAN can choose the wrong magnetic order, or give one to a crystal that really has none."], "caution": "The crystal's structure or ground state is in some doubt; see the notes after the results.", "values": {"sites": {"Ca": {"Vzz_1e21_V_per_m2": -2.19, "asymmetry": 0.54, "isotope": "43Ca", "quadrupole_coupling_size_MHz": 2.16, "highest_NQR_line_MHz": 0.448}, "Mn": {"Vzz_1e21_V_per_m2": 7.42, "asymmetry": 0.28, "Vzz_axis": "at 86° to its shortest bond (to O)", "isotope": "55Mn", "quadrupole_coupling_size_MHz": 59.2, "highest_NQR_line_MHz": 17.5}, "O": {"Vzz_1e21_V_per_m2": -2.45, "asymmetry": 0.54, "isotope": "17O", "quadrupole_coupling_size_MHz": 1.52, "highest_NQR_line_MHz": 0.433}, "Se": {"Vzz_1e21_V_per_m2": 5.29, "asymmetry": 0.33}}}, "structure": {"cell": {"a": 5.963, "b": 9.027, "c": 5.845}, "sites": [["Ca", "4a", 0.0055, 0.1722, 0], ["Mn", "4a", 0.1028, 0.435, 0.3944], ["O", "4a", 0.0907, 0.4179, 0.0462], ["Se", "4a", 0.0107, 0.8368, 0.0006]], "relaxed_in": "r²SCAN", "starting_structure": "a calculated one from the Open Quantum Materials Database"}, "ground_state": {"method": "r²SCAN", "program": "dft", "energy_above_hull_meV_per_atom": 7, "magnetic_order": "antiferromagnetic"}, "notes_on_the_results": {"notes": ["By Löwdin's projections, Mn's d orbitals hold 5.33 electrons, and dxy + dx²−y² − (dxz + dyz)/2 − dz² is +0.04, with z along the axis of Vzz. These counts move charge from anions to cations, so they compare only between sites with like neighbours, and to about 0.03 electron. A positive imbalance makes Vzz more positive, but uneven p orbitals, which aren't counted, often outweigh it.", "The remaining notes are on the crystal's structure and ground state.", "A non-collinear magnetic order, of which none was calculated, is likely to be lower.", "Without a U, the gap in r²SCAN of a compound with moments on an open d shell can be several times too narrow."]}, "run_times": {"this_property": ["r²SCAN single point with electric field gradients (16 atoms, 120 k-points, spin-polarised): 45 s on 16 vCPUs (AMD EPYC).", "r²SCAN single point (16 atoms, 120 k-points, spin-polarised): 62 s on 16 vCPUs (AMD EPYC).", "Together these used 29 vCPU-minutes."]}}